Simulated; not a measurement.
{"material": "monolayer WSi₂N₄ on ZrSiS", "family": "contacts to monolayer semiconductors", "design": {"channel": "WSi2N4", "contact": "ZrSiS", "face": null}, "system": "monolayer WSi₂N₄ on ZrSiS", "channel": "WSi₂N₄", "contact": "ZrSiS", "contact_structure": "ZrSiS type", "contact_face": "(001)", "method": "One unstrained sheet on a slab of the contact, relaxed in r²SCAN+rVV10 by our DFT code, with 0.1 eV of Gaussian smearing, from a structure that the learned potential PET-MAD had chosen and relaxed. The free sheet's HSE06 band edges, with spin–orbit shifts from r²SCAN in VASP, are placed by the electrostatic potential at the sheet's innermost atoms. The values are the cells' weighted mean.", "check_against_measurements": {"summary": "Against published spectra of 18 monolayers on clean conductors (such as those of Bruix et al.), hole barriers were 0.20 eV off (root mean square, and 0.64 at worst), and the change from one channel to another 0.13 eV off, while three monolayer transistors' electron barriers (Xing et al. and Liu et al.) were 0.16 to 0.63 eV under the calculated ones. The change from one contact to another is much less sure: in those spectra it was 0.23 eV off, no better than predicting no change (0.20), and in devices, mostly of thicker flakes that were calculated as one sheet, it was 0.34 eV off against 0.42, a gain that rests on one laboratory's series, with only 5 of 14 large calculated changes measured at half their size or more. One more measured contact gave no result, as its relaxation didn't settle. A later comparison, with one spectrum each of MoSSe, WSSe, PtTe₂, phosphorene, arsenene and PbI₂ (such as that of Sakano et al.), was worse: their hole barriers were 0.38 eV off (0.73 for phosphorene), and a change of channel 0.41 eV, against 0.73 for predicting none. Beyond those, only the dichalcogenides of Mo and W, PtSe₂, InSe and GaSe were compared. The other properties, the metallic compounds and most of the other contacts weren't.", "properties": {"electron barrier": {"bar": "missed, with an error of 0.23 eV in a change of contact in spectra, against 0.20 for predicting no change, though it met the bar in devices and, over all the spectra, for a change of channel", "least_change_taken_as_resolved": "0.45 eV"}, "hole barrier": {"bar": "missed, with an error of 0.23 eV in a change of contact in spectra, against 0.20 for predicting no change, though it met the bar in devices and, over all the spectra, for a change of channel", "least_change_taken_as_resolved": "0.45 eV"}}, "failed": {"a barrier's change between two contacts, against spectra": "an error in a change of 0.23 eV, against a bar of 0.40 and 0.20 for predicting no change, though it beat that against devices"}}, "limits": "This is an ideal, clean and static contact to an undoped sheet, unlike a metal that is evaporated straight onto one. The free sheet's edges are moved rigidly, which leaves out the contact's screening of the gap and the mixing of their states. Barriers read from transistors can be far lower. Only pure Fe, Co and Ni have spin, and no charge density wave is looked for, though a contact's free top layer can relax into one. The sheet can shift one thin slab's work function by up to about 0.3 eV.", "definitions": "The electron barrier is the sheet's conduction edge less the Fermi level, and the hole barrier the Fermi level less its valence edge. The spacing is between the two facing planes of atoms. The work of separation parts the two without letting either relax.", "free_sheet": {"structure": "MoSi₂N₄ type (α₁)", "lattice_A": [2.892, 2.892], "ionisation_energy_eV": 5.548, "electron_affinity_eV": 2.854}, "values": {"electron_barrier_eV": 1.894, "hole_barrier_eV": 0.8, "work_function_of_slab_underside_eV": 4.841, "vacuum_level_change_on_adding_sheet_eV": -0.086, "rigid_work_of_separation_J_per_m2": 0.313, "spacing_between_outer_planes_A": 3.267}, "cells": [{"contact_thickness": "2 layers", "contact_strains": [-0.0011, -0.0388], "area_A2": 36.21, "weight": 0.481, "values": {"electron_barrier_eV": 1.864, "hole_barrier_eV": 0.83, "work_function_of_slab_underside_eV": 4.799, "vacuum_level_change_on_adding_sheet_eV": -0.073, "rigid_work_of_separation_J_per_m2": 0.319, "spacing_between_outer_planes_A": 3.256}, "largest_force_eV_per_A": 0.027, "structure_from_learned_potential": {"cell_A": [[0.0, 5.009, 0.0], [-7.23, -2.504, 0.0], [0.0, 0.0, 39.062]], "symbols": ["W", "N", "Si", "N", "N", "Si", "N", "W", "N", "Si", "N", "N", "Si", "N", "W", "N", "Si", "N", "N", "Si", "N", "W", "N", "Si", "N", "N", "Si", "N", "W", "N", "Si", "N", "N", "Si", "N", "S", "S", "S", "Zr", "Zr", "Zr", "Si", "Si", "Si", "Si", "Si", "Si", "Zr", "Zr", "Zr", "S", "S", "S", "S", "S", "S", "Zr", "Zr", "Zr", "Si", "Si", "Si", "Si", "Si", "Si", "Zr", "Zr", "Zr", "S", "S", "S"], "positions_A": [[-11.059, 0.6, 28.557], [-11.06, 2.27, 29.828], [-11.06, 2.268, 31.553], [-9.614, 1.434, 32.061], [-11.06, 2.27, 27.288], [-11.059, 2.271, 25.556], [-9.613, 1.44, 25.055], [-8.168, 0.6, 28.557], [-8.169, 2.27, 29.828], [-8.169, 2.268, 31.553], [-6.723, 1.434, 32.062], [-8.168, 2.27, 27.288], [-8.165, 2.27, 25.556], [-6.719, 1.432, 25.064], [-9.614, 3.106, 28.556], [-9.615, 4.775, 29.827], [-9.615, 4.772, 31.553], [-8.168, 3.938, 32.062], [-9.614, 4.776, 27.285], [-9.612, 4.776, 25.551], [-8.165, 3.941, 25.062], [-5.276, 0.6, 28.559], [-5.277, 2.27, 29.829], [-5.277, 2.268, 31.554], [-3.83, 1.434, 32.062], [-5.277, 2.269, 27.292], [-5.275, 2.268, 25.563], [-3.83, 1.436, 25.062], [-6.722, 3.104, 28.559], [-6.723, 4.774, 29.828], [-6.723, 4.773, 31.554], [-5.276, 3.939, 32.062], [-6.721, 4.774, 27.292], [-6.72, 4.773, 25.563], [-5.276, 3.937, 25.064], [-2.408, 2.499, 21.648], [0.0, 0.001, 21.648], [-4.817, 0.001, 21.648], [-2.407, -0.002, 20.649], [0.004, 2.505, 20.648], [-4.818, 2.504, 20.648], [-1.204, 1.253, 18.469], [-6.023, 1.253, 18.469], [-3.614, 3.757, 18.469], [-3.614, 1.251, 18.469], [-1.204, 3.756, 18.469], [-6.024, -1.253, 18.469], [-2.41, 2.504, 16.283], [0.0, 0.0, 16.283], [-4.82, 0.0, 16.283], [-2.41, 0.0, 15.352], [0.0, 2.504, 15.352], [-4.82, 2.504, 15.352], [-2.41, 2.504, 13.307], [0.0, 0.0, 13.307], [-4.82, 0.0, 13.307], [-2.41, 0.0, 12.375], [0.0, 2.504, 12.375], [-4.82, 2.504, 12.375], [-1.205, 1.252, 10.187], [-6.025, 1.252, 10.187], [-3.615, 3.757, 10.187], [-3.615, 1.252, 10.187], [-1.205, 3.757, 10.187], [-6.025, -1.252, 10.187], [-2.41, 2.504, 8.002], [0.0, 0.0, 8.002], [-4.82, 0.0, 8.002], [-2.41, 0.0, 7.0], [0.0, 2.504, 7.0], [-4.82, 2.504, 7.0]]}, "structure_after_dft": {"cell_A": [[0.0, 5.009, 0.0], [-7.23, -2.504, 0.0], [0.0, 0.0, 39.062]], "symbols": ["W", "N", "Si", "N", "N", "Si", "N", "W", "N", "Si", "N", "N", "Si", "N", "W", "N", "Si", "N", "N", "Si", "N", "W", "N", "Si", "N", "N", "Si", "N", "W", "N", "Si", "N", "N", "Si", "N", "S", "S", "S", "Zr", "Zr", "Zr", "Si", "Si", "Si", "Si", "Si", "Si", "Zr", "Zr", "Zr", "S", "S", "S", "S", "S", "S", "Zr", "Zr", "Zr", "Si", "Si", "Si", "Si", "Si", "Si", "Zr", "Zr", "Zr", "S", "S", "S"], "positions_A": [[-11.063, 0.58, 28.464], [-11.063, 2.25, 29.714], [-11.064, 2.25, 31.448], [-9.618, 1.415, 31.942], [-11.064, 2.25, 27.212], [-11.066, 2.249, 25.479], [-9.618, 1.419, 24.983], [-8.172, 0.58, 28.463], [-8.173, 2.25, 29.714], [-8.172, 2.25, 31.448], [-6.726, 1.416, 31.942], [-8.172, 2.25, 27.212], [-8.171, 2.25, 25.478], [-6.725, 1.409, 24.993], [-9.618, 3.086, 28.462], [-9.618, 4.755, 29.714], [-9.618, 4.755, 31.448], [-8.172, 3.92, 31.942], [-9.618, 4.756, 27.209], [-9.618, 4.756, 25.474], [-8.171, 3.92, 24.987], [-5.28, 0.58, 28.466], [-5.28, 2.25, 29.715], [-5.28, 2.251, 31.449], [-3.834, 1.416, 31.942], [-5.28, 2.248, 27.217], [-5.281, 2.246, 25.485], [-3.836, 1.415, 24.988], [-6.726, 3.084, 28.466], [-6.727, 4.754, 29.715], [-6.726, 4.755, 31.449], [-5.28, 3.92, 31.942], [-6.726, 4.753, 27.216], [-6.726, 4.751, 25.485], [-5.282, 3.913, 24.994], [-2.41, 2.502, 21.735], [-0.001, 0.008, 21.733], [-4.82, 0.008, 21.733], [-2.41, 0.002, 20.726], [-0.001, 2.508, 20.725], [-4.82, 2.508, 20.724], [-1.205, 1.253, 18.544], [-6.025, 1.254, 18.544], [-3.615, 3.758, 18.544], [-3.615, 1.253, 18.546], [-1.206, 3.758, 18.547], [-6.025, -1.25, 18.546], [-2.41, 2.504, 16.346], [0.0, 0.0, 16.346], [-4.82, 0.0, 16.346], [-2.41, 0.0, 15.435], [0.0, 2.504, 15.435], [-4.82, 2.504, 15.435], [-2.41, 2.504, 13.419], [0.0, 0.0, 13.419], [-4.82, 0.0, 13.419], [-2.41, 0.0, 12.508], [0.0, 2.504, 12.508], [-4.82, 2.504, 12.508], [-1.205, 1.252, 10.309], [-6.025, 1.252, 10.309], [-3.615, 3.757, 10.309], [-3.615, 1.252, 10.309], [-1.205, 3.757, 10.309], [-6.025, -1.252, 10.309], [-2.41, 2.504, 8.128], [0.0, 0.0, 8.128], [-4.82, 0.0, 8.128], [-2.41, 0.0, 7.116], [0.0, 2.504, 7.116], [-4.82, 2.504, 7.116]]}}, {"contact_thickness": "2 layers", "contact_strains": [0.0381, -0.0011], "area_A2": 65.18, "weight": 0.519, "values": {"electron_barrier_eV": 1.922, "hole_barrier_eV": 0.772, "work_function_of_slab_underside_eV": 4.879, "vacuum_level_change_on_adding_sheet_eV": -0.098, "rigid_work_of_separation_J_per_m2": 0.308, "spacing_between_outer_planes_A": 3.278}, "largest_force_eV_per_A": 0.024, "structure_from_learned_potential": {"cell_A": [[0.0, 5.009, 0.0], [-13.013, -2.504, 0.0], [0.0, 0.0, 38.573]], "symbols": ["W", "N", "Si", "N", "N", "Si", "N", "W", "N", "Si", "N", "N", "Si", "N", "W", "N", "Si", "N", "N", "Si", "N", "W", "N", "Si", "N", "N", "Si", "N", "W", "N", "Si", "N", "N", "Si", "N", "W", "N", "Si", "N", "N", "Si", "N", "W", "N", "Si", "N", "N", "Si", "N", "W", "N", "Si", "N", "N", "Si", "N", "W", "N", "Si", "N", "N", "Si", "N", "S", "S", "S", "S", "S", "Zr", "Zr", "Zr", "Zr", "Zr", "Si", "Si", "Si", "Si", "Si", "Si", "Si", "Si", "Si", "Si", "Zr", "Zr", "Zr", "Zr", "Zr", "S", "S", "S", "S", "S", "S", "S", "S", "S", "S", "Zr", "Zr", "Zr", "Zr", "Zr", "Si", "Si", "Si", "Si", "Si", "Si", "Si", "Si", "Si", "Si", "Zr", "Zr", "Zr", "Zr", "Zr", "S", "S", "S", "S", "S"], "positions_A": [[-18.556, 3.214, 28.07], [-18.557, 4.884, 29.34], [-18.557, 4.88, 31.065], [-17.111, 4.046, 31.573], [-18.556, 4.883, 26.805], [-18.554, 4.884, 25.078], [-17.11, 4.053, 24.57], [-15.664, 3.216, 28.066], [-15.665, 4.884, 29.338], [-15.666, 4.88, 31.064], [-14.22, 4.046, 31.573], [-15.664, 4.887, 26.794], [-15.662, 4.888, 25.058], [-14.213, 4.052, 24.571], [-17.109, 5.719, 28.068], [-17.11, 7.388, 29.339], [-17.111, 7.385, 31.064], [-15.665, 6.55, 31.573], [-17.109, 7.39, 26.799], [-17.11, 7.392, 25.067], [-15.662, 6.562, 24.564], [-12.772, 3.214, 28.07], [-12.773, 4.884, 29.339], [-12.774, 4.881, 31.064], [-11.327, 4.046, 31.572], [-12.772, 4.883, 26.805], [-12.77, 4.884, 25.078], [-11.327, 4.049, 24.574], [-14.219, 5.719, 28.068], [-14.22, 7.388, 29.338], [-14.22, 7.385, 31.064], [-12.773, 6.551, 31.573], [-14.219, 7.389, 26.799], [-14.214, 7.391, 25.068], [-12.769, 6.551, 24.58], [-9.88, 3.216, 28.066], [-9.881, 4.884, 29.338], [-9.882, 4.881, 31.063], [-8.436, 4.046, 31.573], [-9.88, 4.886, 26.794], [-9.879, 4.888, 25.06], [-8.431, 4.055, 24.566], [-11.326, 5.719, 28.069], [-11.326, 7.388, 29.339], [-11.328, 7.385, 31.064], [-9.882, 6.55, 31.572], [-11.326, 7.388, 26.802], [-11.325, 7.39, 25.072], [-9.879, 6.56, 24.566], [-6.989, 3.214, 28.069], [-6.99, 4.884, 29.339], [-6.99, 4.881, 31.065], [-5.544, 4.047, 31.573], [-6.989, 4.884, 26.803], [-6.986, 4.885, 25.074], [-5.542, 4.047, 24.58], [-8.435, 5.72, 28.067], [-8.436, 7.388, 29.338], [-8.436, 7.385, 31.064], [-6.99, 6.551, 31.573], [-8.434, 7.391, 26.795], [-8.431, 7.392, 25.061], [-6.983, 6.553, 24.576], [-2.6, 2.497, 21.186], [-0.002, 0.002, 21.182], [-7.811, 2.501, 21.184], [-5.199, 0.0, 21.182], [-10.405, -0.004, 21.186], [-2.598, -0.004, 20.25], [-13.01, -0.002, 20.248], [-7.804, -0.003, 20.252], [-5.2, 2.502, 20.249], [-10.406, 2.502, 20.252], [-1.299, 1.252, 18.101], [-11.71, 1.252, 18.101], [-6.504, 1.252, 18.102], [-3.902, 3.756, 18.1], [-9.107, -1.253, 18.102], [-3.903, 1.25, 18.101], [-1.3, 3.755, 18.1], [-9.108, 1.25, 18.101], [-6.506, 3.755, 18.101], [-11.711, -1.254, 18.101], [-2.603, 2.504, 15.942], [0.0, 0.0, 15.942], [-7.808, 2.504, 15.942], [-5.205, 0.0, 15.942], [-10.411, 0.0, 15.942], [-2.603, 0.0, 15.074], [-13.013, 0.0, 15.074], [-7.808, 0.0, 15.074], [-5.205, 2.504, 15.074], [-10.411, 2.504, 15.074], [-2.603, 2.504, 13.118], [0.0, 0.0, 13.118], [-7.808, 2.504, 13.118], [-5.205, 0.0, 13.118], [-10.411, 0.0, 13.118], [-2.603, 0.0, 12.251], [-13.013, 0.0, 12.251], [-7.808, 0.0, 12.251], [-5.205, 2.504, 12.251], [-10.411, 2.504, 12.251], [-1.301, 1.252, 10.089], [-11.712, 1.252, 10.089], [-6.507, 1.252, 10.089], [-3.904, 3.757, 10.089], [-9.109, -1.252, 10.089], [-3.904, 1.252, 10.089], [-1.301, 3.757, 10.089], [-9.109, 1.252, 10.089], [-6.507, 3.757, 10.089], [-11.712, -1.252, 10.089], [-2.603, 2.504, 7.932], [0.0, 0.0, 7.932], [-7.808, 2.504, 7.932], [-5.205, 0.0, 7.932], [-10.411, 0.0, 7.932], [-2.603, 0.0, 7.0], [-13.013, 0.0, 7.0], [-7.808, 0.0, 7.0], [-5.205, 2.504, 7.0], [-10.411, 2.504, 7.0]]}, "structure_after_dft": {"cell_A": [[0.0, 5.009, 0.0], [-13.013, -2.504, 0.0], [0.0, 0.0, 38.573]], "symbols": ["W", "N", "Si", "N", "N", "Si", "N", "W", "N", "Si", "N", "N", "Si", "N", "W", "N", "Si", "N", "N", "Si", "N", "W", "N", "Si", "N", "N", "Si", "N", "W", "N", "Si", "N", "N", "Si", "N", "W", "N", "Si", "N", "N", "Si", "N", "W", "N", "Si", "N", "N", "Si", "N", "W", "N", "Si", "N", "N", "Si", "N", "W", "N", "Si", "N", "N", "Si", "N", "S", "S", "S", "S", "S", "Zr", "Zr", "Zr", "Zr", "Zr", "Si", "Si", "Si", "Si", "Si", "Si", "Si", "Si", "Si", "Si", "Zr", "Zr", "Zr", "Zr", "Zr", "S", "S", "S", "S", "S", "S", "S", "S", "S", "S", "Zr", "Zr", "Zr", "Zr", "Zr", "Si", "Si", "Si", "Si", "Si", "Si", "Si", "Si", "Si", "Si", "Zr", "Zr", "Zr", "Zr", "Zr", "S", "S", "S", "S", "S"], "positions_A": [[-18.564, 3.187, 28.023], [-18.564, 4.857, 29.273], [-18.564, 4.858, 31.007], [-17.118, 4.023, 31.5], [-18.564, 4.855, 26.775], [-18.565, 4.854, 25.044], [-17.121, 4.023, 24.543], [-15.673, 3.189, 28.02], [-15.673, 4.858, 29.272], [-15.672, 4.858, 31.006], [-14.227, 4.023, 31.5], [-15.672, 4.859, 26.766], [-15.673, 4.858, 25.028], [-14.224, 4.022, 24.544], [-17.118, 5.692, 28.021], [-17.118, 7.362, 29.272], [-17.118, 7.362, 31.006], [-15.672, 6.527, 31.5], [-17.118, 7.362, 26.77], [-17.12, 7.362, 25.036], [-15.673, 6.532, 24.538], [-12.781, 3.187, 28.023], [-12.781, 4.857, 29.273], [-12.781, 4.858, 31.007], [-11.334, 4.023, 31.5], [-12.781, 4.855, 26.775], [-12.781, 4.854, 25.045], [-11.338, 4.019, 24.548], [-14.227, 5.692, 28.021], [-14.228, 7.362, 29.272], [-14.227, 7.362, 31.006], [-12.781, 6.528, 31.5], [-14.227, 7.362, 26.77], [-14.225, 7.361, 25.037], [-12.78, 6.52, 24.554], [-9.888, 3.189, 28.02], [-9.888, 4.858, 29.272], [-9.889, 4.858, 31.006], [-8.443, 4.023, 31.5], [-9.889, 4.859, 26.767], [-9.89, 4.858, 25.03], [-8.442, 4.026, 24.54], [-11.334, 5.692, 28.022], [-11.334, 7.362, 29.273], [-11.334, 7.362, 31.007], [-9.889, 6.527, 31.5], [-11.334, 7.361, 26.773], [-11.336, 7.36, 25.041], [-9.89, 6.531, 24.539], [-6.997, 3.187, 28.023], [-6.998, 4.857, 29.273], [-6.997, 4.858, 31.007], [-5.551, 4.023, 31.5], [-6.997, 4.856, 26.774], [-6.996, 4.855, 25.042], [-5.553, 4.016, 24.553], [-8.443, 5.693, 28.02], [-8.444, 7.362, 29.272], [-8.443, 7.362, 31.006], [-6.997, 6.528, 31.5], [-8.443, 7.363, 26.767], [-8.442, 7.362, 25.031], [-6.995, 6.522, 24.55], [-2.603, 2.503, 21.27], [-0.002, 0.01, 21.266], [-7.811, 2.508, 21.268], [-5.203, 0.009, 21.267], [-10.408, 0.002, 21.269], [-2.603, 0.003, 20.32], [-13.014, 0.003, 20.318], [-7.809, 0.003, 20.32], [-5.204, 2.508, 20.318], [-10.41, 2.508, 20.32], [-1.301, 1.254, 18.17], [-11.712, 1.254, 18.171], [-6.507, 1.254, 18.171], [-3.904, 3.758, 18.171], [-9.109, -1.251, 18.17], [-3.904, 1.254, 18.173], [-1.302, 3.758, 18.173], [-9.11, 1.254, 18.173], [-6.507, 3.758, 18.173], [-11.712, -1.25, 18.173], [-2.603, 2.504, 15.995], [0.0, 0.0, 15.995], [-7.808, 2.504, 15.995], [-5.205, 0.0, 15.995], [-10.411, 0.0, 15.995], [-2.603, 0.0, 15.139], [-13.013, 0.0, 15.139], [-7.808, 0.0, 15.139], [-5.205, 2.504, 15.139], [-10.411, 2.504, 15.139], [-2.603, 2.504, 13.185], [0.0, 0.0, 13.185], [-7.808, 2.504, 13.185], [-5.205, 0.0, 13.185], [-10.411, 0.0, 13.185], [-2.603, 0.0, 12.328], [-13.013, 0.0, 12.328], [-7.808, 0.0, 12.328], [-5.205, 2.504, 12.328], [-10.411, 2.504, 12.328], [-1.301, 1.252, 10.151], [-11.712, 1.252, 10.151], [-6.507, 1.252, 10.151], [-3.904, 3.757, 10.151], [-9.109, -1.252, 10.151], [-3.904, 1.252, 10.151], [-1.301, 3.757, 10.151], [-9.109, 1.252, 10.151], [-6.507, 3.757, 10.151], [-11.712, -1.252, 10.151], [-2.603, 2.504, 8.003], [0.0, 0.0, 8.003], [-7.808, 2.504, 8.003], [-5.205, 0.0, 8.003], [-10.411, 0.0, 8.003], [-2.603, 0.0, 7.048], [-13.013, 0.0, 7.048], [-7.808, 0.0, 7.048], [-5.205, 2.504, 7.048], [-10.411, 2.504, 7.048]]}}], "run_times": ["starting structure from the learned potential PET-MAD, 2 runs (71 to 123 atoms): 64 to 95 s each on 16 vCPUs (AMD EPYC).", "r²SCAN+rVV10 relaxation in our DFT code (71 atoms): 284 s on 16 vCPUs (AMD EPYC).", "r²SCAN+rVV10 single point in our DFT code, 2 runs (71 to 123 atoms): 156 to 226 s each on 60 vCPUs (Intel Xeon).", "r²SCAN+rVV10 single points on the whole and its two parts in our DFT code (71 atoms): 139 s on 16 vCPUs (AMD EPYC).", "r²SCAN+rVV10 relaxation in our DFT code (123 atoms): 257 s on 60 vCPUs (AMD EPYC).", "r²SCAN+rVV10 single points on the whole and its two parts in our DFT code (123 atoms): 205 s on 60 vCPUs (Intel Xeon)."]}